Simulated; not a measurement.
{"material": "Ni₅Ga₃ on F-terminated diamond(001)", "family": "contacts to diamond", "design": {"semiconductor": "diamond", "face": "(001)", "contact": "Ni5Ga3", "termination": "F"}, "name": "Ni₅Ga₃ on F-terminated diamond(001)", "semiconductor": "diamond", "semiconductor_face": "(001)", "contact": "Ni5Ga3", "contact_structure": "relaxed from COD 1523251", "contact_space_group": "Cmmm", "spin": "none, so any magnetic order is left out", "terminating_element": "F", "segregated_element": null, "method": "Periodic cells of alternating semiconductor and contact, each with two interfaces and its own orientation of the contact, which takes the strain. The learned potential PET-MAD chose each cell's endings and arrangement. Our DFT code then relaxed all but the semiconductor's middle in r²SCAN (PAW, 480 eV). A barrier joins r²SCAN's Fermi level to the bulk's HSE06 band edges through the electrostatic potential in that middle, with spin–orbit coupling in the valence edge. It and the interface energy are means of the cell's two interfaces. The interface energy is against the bulk semiconductor and the strained contact, whose strain energy is the learned potential's, at the chemical potentials given, which are in the middle of any range that is left free, and against the pure element for any added atoms. That with no reservoir has each cell at the potentials that favour it least, of those that the two crystals allow. A relaxation has settled once its forces are under 0.12 eV/Å and the next step promises under 0.03 eV, or once they are under 0.35 eV/Å and two steps have gained under 0.03 eV.", "check_against_measurements": {"summary": "This method failed its comparison with measurements on such contacts. Against published hole barriers of 38 contacts on bare or terminated diamond, it was 0.62 eV off (root mean square), and 0.31 eV too high on average. The difference between two contacts or terminations was 0.66 eV off, which ties with the 0.67 eV of predicting none. Compounds and interface energies are unchecked. That comparison came before terminated faces were made to keep their order, and a rerun of most of those cases was no better. The calculated gap is 5.30 eV, against a measured 5.47 (as quoted by Baumann and Nemanich, Journal of Applied Physics 83, 2072, 1998). So these values are this method's, and aren't known to be a real contact's.", "properties": {}}, "notes": ["the interface energy includes the added atoms' binding, against their own gas or crystal, so it can be negative", "every interface is clean and at 0 K; the search lets the outer 3 to 4 Å of each crystal mix, which for a reactive metal can take up most or all of the contact, as that may be only 11 Å thick", "the search is short and can miss the lowest arrangement, and the barriers have no image lowering or band bending", "the k-mesh is shifted to leave out the zone's centre, so states at a band's very edge aren't sampled; a negative barrier means that the Fermi level lies in the band, and its size is rough", "VASP supplied the band edges' small steps from the k-mesh to the true extrema, and the spin–orbit shift", "each face has one terminating atom for each of its outer atoms, and the search favoured arrangements that keep that layer on it under the contact"], "electron_barrier_eV": 1.38, "hole_barrier_eV": 3.92, "hse06_band_gap_eV": 5.3, "interface_energy_J_per_m2": -2.65, "interface_energy_with_no_reservoir_J_per_m2": -2.41, "values_are": "means over the cells", "cells_without_a_result": 0, "barrier_standard_error_eV": 0.16, "barrier_standard_error_is": "from the 0.23 eV by which such a contact's cells usually scatter", "chemical_potentials_against_the_elements_eV": {"C": 0.0, "Ni": -0.29, "Ga": -0.48}, "cells": [{"contact_face": "(110)", "contact_strains_percent": [2.1, 0.7], "area_angstrom2": 38.0, "formula": "C132F12Ga18Ni24", "electron_barrier_eV": 1.29, "hole_barrier_eV": 4.01, "interface_energy_J_per_m2": -2.71, "rough_electron_barriers_at_the_semiconductors_upper_and_lower_faces_from_the_field_in_its_middle_eV": [1.21, 1.37], "k_mesh": [6, 4, 1], "largest_force_eV_per_angstrom": 0.262, "relaxation_settled": true, "thickest_mixed_layer_angstrom": 0.0, "contact_atoms": 42, "contact_atoms_over_3.6_angstrom_from_the_semiconductors": 42, "structure_from_the_learned_potential": {"lattice_angstrom": [[5.035, 0.0, 0.0], [0.0, 7.553, 0.0], [1.059, -3.514, 38.559]], "species": ["Ga", "Ga", "Ni", "Ni", "Ni", "Ni", "Ga", "Ga", "Ni", "Ni", "Ga", "Ga", "F", "F", "F", "F", "F", "F", "C", "C", "C", "C", "C", "C", "C", "C", "C", "C", "C", "C", "C", "C", "C", "C", "C", "C", "C", "C", "C", "C", "C", "C", "C", "C", "C", "C", "C", "C", "C", "C", "C", "C", "C", "C", "C", "C", "C", "C", "C", "C", "C", "C", "C", "C", "C", "C", "C", "C", "C", "C", "C", "C", "C", "C", "C", "C", "C", "C", "C", "C", "C", "C", "C", "C", "C", "C", "C", "C", "C", "C", "C", "C", "C", "C", "C", "C", "C", "C", "C", "C", "C", "C", "C", "C", "C", "C", "C", "C", "C", "C", "C", "C", "C", "C", "C", "C", "C", "C", "C", "C", "C", "C", "C", "C", "C", "C", "C", "C", "C", "C", "C", "C", "C", "C", "C", "C", "C", "C", "C", "C", "C", "C", "C", "C", "C", "C", "C", "C", "C", "C", "F", "F", "F", "F", "F", "F", "Ga", "Ga", "Ga", "Ga", "Ni", "Ni", "Ni", "Ni", "Ga", "Ga", "Ni", "Ni", "Ni", "Ni", "Ga", "Ga", "Ni", "Ni", "Ga", "Ga", "Ni", "Ni", "Ni", "Ni", "Ga", "Ga", "Ni", "Ni", "Ni", "Ni"], "cartesian_positions_angstrom": [[4.469, 0.063, -15.447], [4.471, 3.84, -15.448], [1.907, 3.839, -15.195], [1.905, 0.06, -15.192], [0.313, 1.949, -14.026], [0.313, 5.728, -14.026], [2.809, 1.949, -13.977], [2.811, 5.727, -13.973], [3.854, 3.836, -13.109], [3.856, 0.062, -13.107], [1.217, 3.838, -12.791], [1.219, 0.062, -12.781], [3.782, 6.296, -10.109], [1.242, 1.27, -10.09], [3.79, 1.253, -10.105], [3.769, 3.781, -10.109], [1.223, 3.79, -10.087], [1.238, 6.294, -10.084], [3.336, 1.265, -8.82], [1.711, 1.263, -8.809], [3.33, 6.298, -8.819], [3.328, 3.779, -8.817], [1.712, 3.779, -8.804], [1.703, 6.298, -8.812], [3.698, 0.005, -8.016], [3.704, 2.521, -8.021], [3.701, 5.038, -8.02], [1.344, 2.521, -8.016], [1.335, 0.004, -8.014], [1.341, 5.043, -8.015], [5.04, 2.52, -7.199], [-0.005, 7.555, -7.199], [5.036, 5.041, -7.202], [2.521, -0.0, -7.03], [2.525, 2.516, -7.034], [2.526, 5.039, -7.029], [0.004, 1.26, -6.276], [5.036, 3.782, -6.275], [-0.005, 6.294, -6.278], [2.52, 1.258, -6.178], [2.519, 3.777, -6.179], [2.515, 6.299, -6.178], [3.792, 1.261, -5.339], [1.245, 3.78, -5.34], [3.788, 6.297, -5.337], [1.247, 1.261, -5.335], [3.79, 3.776, -5.338], [1.244, 6.293, -5.335], [3.79, 2.518, -4.445], [3.786, 0.003, -4.449], [1.249, 5.033, -4.446], [3.786, 5.036, -4.449], [1.247, 0.002, -4.45], [1.248, 2.522, -4.449], [2.518, 0.0, -3.561], [2.518, 2.518, -3.561], [2.518, 5.036, -3.561], [0.0, 0.0, -3.561], [0.0, 2.518, -3.561], [0.0, 5.036, -3.561], [2.518, 1.259, -2.67], [2.518, 3.777, -2.67], [2.518, 6.294, -2.67], [0.0, 1.259, -2.67], [0.0, 3.777, -2.67], [5.036, 6.294, -2.67], [3.777, 6.294, -1.78], [3.777, 1.259, -1.78], [3.777, 3.777, -1.78], [1.259, 6.294, -1.78], [1.259, 1.259, -1.78], [1.259, 3.777, -1.78], [3.777, 7.553, -0.89], [3.777, 2.518, -0.89], [3.777, 5.036, -0.89], [1.259, 7.553, -0.89], [1.259, 2.518, -0.89], [1.259, 5.036, -0.89], [0.0, 5.036, 0.0], [0.0, 0.0, 0.0], [0.0, 2.518, 0.0], [2.518, 5.036, 0.0], [2.518, 0.0, 0.0], [2.518, 2.518, 0.0], [0.0, 6.294, 0.89], [0.0, 1.259, 0.89], [0.0, 3.777, 0.89], [2.518, 6.294, 0.89], [2.518, 1.259, 0.89], [2.518, 3.777, 0.89], [1.259, 3.777, 1.78], [1.259, 6.294, 1.78], [1.259, 1.259, 1.78], [3.777, 3.777, 1.78], [3.777, 6.294, 1.78], [3.777, 1.259, 1.78], [1.259, 5.036, 2.67], [1.259, 7.553, 2.67], [1.259, 2.518, 2.67], [3.777, 5.036, 2.67], [3.777, 7.553, 2.67], [3.777, 2.518, 2.67], [2.518, 2.518, 3.561], [2.518, 5.036, 3.561], [2.518, 0.0, 3.561], [5.036, 2.518, 3.561], [5.036, 5.036, 3.561], [5.036, 0.0, 3.561], [2.516, 1.259, 4.441], [2.517, 3.777, 4.443], [2.517, 6.294, 4.442], [0.001, 1.259, 4.455], [-0.002, 3.778, 4.456], [-0.0, 6.292, 4.456], [1.275, 6.29, 5.341], [3.761, 6.293, 5.34], [1.272, 3.778, 5.341], [3.76, 3.776, 5.34], [1.273, 1.257, 5.34], [3.76, 1.261, 5.338], [1.275, -0.004, 6.226], [3.76, 7.552, 6.223], [3.765, 5.035, 6.226], [1.274, 5.036, 6.23], [3.762, 2.52, 6.229], [1.275, 2.517, 6.23], [-0.001, 7.552, 7.062], [-0.0, 2.52, 7.069], [0.004, 5.034, 7.065], [2.518, 7.551, 7.167], [2.517, 2.519, 7.173], [2.521, 5.033, 7.167], [5.038, 6.293, 7.923], [0.0, 3.776, 7.925], [-0.002, 1.26, 7.918], [2.519, 3.778, 8.094], [2.516, 6.291, 8.097], [2.517, 1.258, 8.091], [3.856, 1.26, 8.907], [1.177, 6.295, 8.912], [1.182, 3.775, 8.909], [1.177, 1.261, 8.907], [3.855, 3.774, 8.908], [3.858, 6.292, 8.906], [4.23, 7.552, 9.696], [0.805, 7.556, 9.702], [4.226, 5.033, 9.703], [0.805, 2.517, 9.706], [0.807, 5.032, 9.702], [4.227, 2.517, 9.706], [3.774, 0.0, 10.983], [1.273, 7.551, 10.99], [3.768, 5.034, 10.988], [1.272, 2.514, 10.986], [1.266, 5.031, 10.989], [3.766, 2.517, 10.991], [2.455, 4.106, 13.442], [2.456, 0.327, 13.446], [5.083, 5.995, 14.646], [0.051, 2.218, 14.656], [2.588, 5.993, 14.691], [2.589, 2.217, 14.693], [1.119, 0.327, 15.768], [1.118, 4.108, 15.768], [3.611, 0.328, 16.091], [3.612, 4.104, 16.09], [4.901, 2.215, 17.16], [4.901, 5.992, 17.156], [2.378, 2.216, 17.147], [2.378, 5.991, 17.146], [1.134, 0.327, 18.214], [1.134, 4.104, 18.214], [3.585, 0.326, 18.52], [3.585, 4.102, 18.52], [4.571, 2.215, 19.61], [4.57, 5.991, 19.607], [2.046, 2.215, 19.596], [2.046, 5.991, 19.596], [0.523, 0.326, 20.693], [0.524, 4.103, 20.694], [2.974, 0.326, 20.961], [2.974, 4.103, 20.962], [4.258, 2.214, 22.071], [4.258, 5.99, 22.07], [1.748, 2.214, 22.065], [1.749, 5.99, 22.065]]}, "structure_relaxed_in_r2scan": {"lattice_angstrom": [[5.035, 0.0, 0.0], [0.0, 7.553, 0.0], [1.206, -3.512, 39.63]], "species": ["Ga", "Ga", "Ni", "Ni", "Ni", "Ni", "Ga", "Ga", "Ni", "Ni", "Ga", "Ga", "F", "F", "F", "F", "F", "F", "C", "C", "C", "C", "C", "C", "C", "C", "C", "C", "C", "C", "C", "C", "C", "C", "C", "C", "C", "C", "C", "C", "C", "C", "C", "C", "C", "C", "C", "C", "C", "C", "C", "C", "C", "C", "C", "C", "C", "C", "C", "C", "C", "C", "C", "C", "C", "C", "C", "C", "C", "C", "C", "C", "C", "C", "C", "C", "C", "C", "C", "C", "C", "C", "C", "C", "C", "C", "C", "C", "C", "C", "C", "C", "C", "C", "C", "C", "C", "C", "C", "C", "C", "C", "C", "C", "C", "C", "C", "C", "C", "C", "C", "C", "C", "C", "C", "C", "C", "C", "C", "C", "C", "C", "C", "C", "C", "C", "C", "C", "C", "C", "C", "C", "C", "C", "C", "C", "C", "C", "C", "C", "C", "C", "C", "C", "C", "C", "C", "C", "C", "C", "F", "F", "F", "F", "F", "F", "Ga", "Ga", "Ga", "Ga", "Ni", "Ni", "Ni", "Ni", "Ga", "Ga", "Ni", "Ni", "Ni", "Ni", "Ga", "Ga", "Ni", "Ni", "Ga", "Ga", "Ni", "Ni", "Ni", "Ni", "Ga", "Ga", "Ni", "Ni", "Ni", "Ni"], "cartesian_positions_angstrom": [[4.478, 0.066, -15.988], [4.48, 3.842, -15.99], [1.929, 3.84, -15.696], [1.926, 0.068, -15.696], [0.346, 1.953, -14.537], [0.346, 5.732, -14.541], [2.858, 1.953, -14.474], [2.855, 5.732, -14.482], [3.902, 3.845, -13.631], [3.901, 0.064, -13.625], [1.264, 3.844, -13.322], [1.266, 0.065, -13.318], [3.778, 6.289, -10.101], [1.243, 1.264, -10.083], [3.771, 1.262, -10.11], [3.78, 3.78, -10.1], [1.252, 3.787, -10.096], [1.251, 6.294, -10.087], [3.328, 1.262, -8.832], [1.706, 1.261, -8.822], [3.328, 6.295, -8.83], [3.33, 3.779, -8.83], [1.708, 3.778, -8.824], [1.708, 6.297, -8.82], [3.698, 0.002, -8.026], [3.698, 2.52, -8.022], [3.697, 5.038, -8.023], [1.338, 2.52, -8.018], [1.339, 0.002, -8.018], [1.337, 5.038, -8.019], [5.035, 2.518, -7.207], [-0.002, 7.555, -7.21], [5.033, 5.038, -7.207], [2.522, -0.0, -7.035], [2.521, 2.518, -7.033], [2.518, 5.036, -7.035], [-0.001, 1.259, -6.282], [5.036, 3.777, -6.284], [0.001, 6.297, -6.284], [2.52, 1.258, -6.181], [2.518, 3.778, -6.181], [2.519, 6.294, -6.181], [3.789, 1.259, -5.338], [1.245, 3.778, -5.342], [3.791, 6.296, -5.341], [1.247, 1.259, -5.34], [3.79, 3.778, -5.342], [1.245, 6.296, -5.341], [3.79, 2.519, -4.45], [3.79, 0.0, -4.447], [1.248, 5.036, -4.45], [3.788, 5.037, -4.45], [1.246, 0.0, -4.448], [1.246, 2.519, -4.45], [2.518, 0.0, -3.561], [2.518, 2.518, -3.561], [2.518, 5.036, -3.561], [0.0, 0.0, -3.561], [0.0, 2.518, -3.561], [0.0, 5.036, -3.561], [2.518, 1.259, -2.67], [2.518, 3.777, -2.67], [2.518, 6.294, -2.67], [0.0, 1.259, -2.67], [0.0, 3.777, -2.67], [5.036, 6.294, -2.67], [3.777, 6.294, -1.78], [3.777, 1.259, -1.78], [3.777, 3.777, -1.78], [1.259, 6.294, -1.78], [1.259, 1.259, -1.78], [1.259, 3.777, -1.78], [3.777, 7.553, -0.89], [3.777, 2.518, -0.89], [3.777, 5.036, -0.89], [1.259, 7.553, -0.89], [1.259, 2.518, -0.89], [1.259, 5.036, -0.89], [0.0, 5.036, 0.0], [0.0, 0.0, 0.0], [0.0, 2.518, 0.0], [2.518, 5.036, 0.0], [2.518, 0.0, 0.0], [2.518, 2.518, 0.0], [0.0, 6.294, 0.89], [0.0, 1.259, 0.89], [0.0, 3.777, 0.89], [2.518, 6.294, 0.89], [2.518, 1.259, 0.89], [2.518, 3.777, 0.89], [1.259, 3.777, 1.78], [1.259, 6.294, 1.78], [1.259, 1.259, 1.78], [3.777, 3.777, 1.78], [3.777, 6.294, 1.78], [3.777, 1.259, 1.78], [1.259, 5.036, 2.67], [1.259, 7.553, 2.67], [1.259, 2.518, 2.67], [3.777, 5.036, 2.67], [3.777, 7.553, 2.67], [3.777, 2.518, 2.67], [2.518, 2.518, 3.561], [2.518, 5.036, 3.561], [2.518, 0.0, 3.561], [5.036, 2.518, 3.561], [5.036, 5.036, 3.561], [5.036, 0.0, 3.561], [2.518, 1.259, 4.447], [2.519, 3.777, 4.447], [2.519, 6.294, 4.447], [0.0, 1.259, 4.456], [0.0, 3.777, 4.456], [0.0, 6.294, 4.455], [1.272, 6.294, 5.342], [3.764, 6.294, 5.343], [1.273, 3.776, 5.342], [3.764, 3.776, 5.344], [1.273, 1.259, 5.342], [3.764, 1.258, 5.343], [1.273, -0.0, 6.231], [3.763, 7.553, 6.232], [3.762, 5.035, 6.232], [1.272, 5.035, 6.231], [3.762, 2.517, 6.233], [1.273, 2.518, 6.231], [0.0, 7.553, 7.072], [-0.0, 2.519, 7.072], [-0.0, 5.035, 7.072], [2.517, 7.553, 7.176], [2.517, 2.517, 7.176], [2.517, 5.035, 7.176], [5.034, 6.294, 7.928], [-0.002, 3.777, 7.929], [-0.003, 1.259, 7.926], [2.518, 3.776, 8.104], [2.519, 6.294, 8.104], [2.518, 1.259, 8.104], [3.854, 1.259, 8.916], [1.181, 6.294, 8.91], [1.179, 3.776, 8.913], [1.179, 1.259, 8.911], [3.854, 3.776, 8.917], [3.854, 6.294, 8.917], [4.224, 7.554, 9.721], [0.81, 7.552, 9.713], [4.223, 5.036, 9.722], [0.809, 2.517, 9.716], [0.808, 5.036, 9.713], [4.224, 2.516, 9.721], [3.774, 0.002, 10.991], [1.266, 7.55, 10.984], [3.774, 5.037, 10.994], [1.265, 2.514, 10.986], [1.261, 5.037, 10.983], [3.772, 2.515, 10.992], [2.172, 4.104, 14.038], [2.178, 0.327, 14.041], [5.061, 5.994, 15.196], [0.029, 2.217, 15.194], [2.568, 5.991, 15.233], [2.571, 2.217, 15.234], [1.116, 0.328, 16.352], [1.116, 4.105, 16.353], [3.633, 0.329, 16.625], [3.633, 4.105, 16.623], [4.944, 2.217, 17.711], [4.945, 5.994, 17.713], [2.428, 2.217, 17.682], [2.429, 5.994, 17.683], [1.228, 0.33, 18.769], [1.227, 4.106, 18.77], [3.682, 0.329, 19.059], [3.681, 4.106, 19.057], [4.668, 2.218, 20.163], [4.668, 5.994, 20.165], [2.156, 2.218, 20.154], [2.155, 5.995, 20.154], [0.64, 0.33, 21.228], [0.641, 4.106, 21.229], [3.096, 0.33, 21.527], [3.096, 4.107, 21.526], [4.395, 2.218, 22.622], [4.395, 5.995, 22.623], [1.89, 2.219, 22.634], [1.889, 5.995, 22.635]]}}, {"contact_face": "(001)", "contact_strains_percent": [6.5, -4.3], "area_angstrom2": 25.4, "formula": "C88F8Ga14Ni22", "electron_barrier_eV": 1.47, "hole_barrier_eV": 3.82, "interface_energy_J_per_m2": -2.6, "k_mesh": [6, 6, 1], "largest_force_eV_per_angstrom": 0.329, "relaxation_settled": true, "thickest_mixed_layer_angstrom": 0.0, "contact_atoms": 36, "contact_atoms_over_3.6_angstrom_from_the_semiconductors": 36, "structure_from_the_learned_potential": {"lattice_angstrom": [[5.035, 0.0, 0.0], [0.0, 5.035, 0.0], [-2.422, 1.198, 41.536]], "species": ["Ga", "Ni", "Ni", "Ni", "Ni", "Ni", "Ga", "Ga", "F", "F", "F", "F", "C", "C", "C", "C", "C", "C", "C", "C", "C", "C", "C", "C", "C", "C", "C", "C", "C", "C", "C", "C", "C", "C", "C", "C", "C", "C", "C", "C", "C", "C", "C", "C", "C", "C", "C", "C", "C", "C", "C", "C", "C", "C", "C", "C", "C", "C", "C", "C", "C", "C", "C", "C", "C", "C", "C", "C", "C", "C", "C", "C", "C", "C", "C", "C", "C", "C", "C", "C", "C", "C", "C", "C", "C", "C", "C", "C", "C", "C", "C", "C", "C", "C", "C", "C", "C", "C", "C", "C", "F", "F", "F", "F", "Ga", "Ga", "Ni", "Ni", "Ni", "Ni", "Ni", "Ga", "Ga", "Ni", "Ga", "Ni", "Ni", "Ni", "Ni", "Ga", "Ga", "Ni", "Ga", "Ni", "Ni", "Ni", "Ni", "Ga", "Ga", "Ni", "Ga", "Ni"], "cartesian_positions_angstrom": [[2.456, 2.512, -14.916], [2.456, 5.03, -14.865], [4.973, 2.511, -14.861], [4.973, 5.029, -14.778], [3.559, 3.62, -13.127], [1.355, 1.403, -13.126], [1.077, 3.886, -12.985], [3.836, 1.138, -12.986], [3.772, 3.782, -10.102], [3.759, 1.252, -10.087], [1.266, 1.255, -10.107], [1.284, 3.782, -10.085], [4.233, 3.775, -8.818], [4.229, 1.259, -8.809], [0.811, 1.256, -8.822], [0.814, 3.776, -8.807], [3.859, 2.518, -8.017], [1.18, 0.002, -8.017], [3.862, -0.002, -8.02], [1.182, 2.514, -8.019], [2.522, -0.005, -7.207], [2.52, 2.514, -7.204], [0.002, -0.001, -7.038], [5.039, 2.516, -7.033], [2.52, 3.773, -6.278], [2.52, 1.255, -6.281], [5.032, 3.778, -6.182], [5.038, 1.254, -6.181], [1.27, 3.774, -5.342], [1.275, 1.259, -5.339], [3.764, 3.775, -5.337], [3.765, 1.258, -5.34], [1.272, 2.517, -4.448], [1.273, -0.002, -4.452], [3.764, 2.516, -4.447], [3.763, -0.001, -4.448], [2.518, 2.518, -3.561], [2.518, 0.0, -3.561], [0.0, 2.518, -3.561], [0.0, 0.0, -3.561], [2.518, 3.777, -2.67], [2.518, 1.259, -2.67], [0.0, 3.777, -2.67], [0.0, 1.259, -2.67], [3.777, 1.259, -1.78], [3.777, 3.777, -1.78], [1.259, 1.259, -1.78], [1.259, 3.777, -1.78], [3.777, 2.518, -0.89], [3.777, 5.036, -0.89], [1.259, 2.518, -0.89], [1.259, 5.036, -0.89], [0.0, 0.0, 0.0], [0.0, 2.518, 0.0], [2.518, 0.0, 0.0], [2.518, 2.518, 0.0], [0.0, 1.259, 0.89], [0.0, 3.777, 0.89], [2.518, 1.259, 0.89], [2.518, 3.777, 0.89], [1.259, 3.777, 1.78], [1.259, 1.259, 1.78], [3.777, 3.777, 1.78], [3.777, 1.259, 1.78], [1.259, 0.0, 2.67], [1.259, 2.518, 2.67], [3.777, 0.0, 2.67], [3.777, 2.518, 2.67], [2.518, 2.518, 3.561], [2.518, 0.0, 3.561], [5.036, 2.518, 3.561], [5.036, 0.0, 3.561], [5.037, 1.26, 4.445], [-0.001, 3.776, 4.442], [2.518, 3.777, 4.453], [2.519, 1.259, 4.453], [3.791, 3.777, 5.338], [1.247, 1.256, 5.339], [3.791, 1.257, 5.34], [1.244, 3.778, 5.336], [1.246, 2.517, 6.225], [1.246, -0.001, 6.232], [3.792, 5.034, 6.23], [3.791, 2.519, 6.226], [2.518, 2.519, 7.068], [2.52, 5.034, 7.069], [0.001, 2.517, 7.166], [0.0, 5.033, 7.172], [2.52, 1.259, 7.921], [2.517, 3.776, 7.926], [-0.0, 1.26, 8.096], [0.003, 3.772, 8.097], [3.696, 3.779, 8.909], [3.695, 1.258, 8.908], [1.341, 1.256, 8.908], [1.339, 3.779, 8.912], [3.326, 5.036, 9.705], [1.71, 2.518, 9.699], [3.325, 2.517, 9.704], [1.712, 5.036, 9.712], [3.807, 5.04, 10.982], [1.235, 2.51, 10.978], [3.784, 2.536, 10.986], [1.262, 5.031, 10.999], [1.413, 2.34, 13.839], [3.686, 0.055, 13.84], [1.129, 4.821, 13.967], [3.967, 2.608, 13.967], [2.547, 1.195, 15.627], [2.546, 3.713, 15.706], [0.03, 1.198, 15.711], [0.03, 3.715, 15.763], [1.45, 2.296, 17.53], [3.903, 2.553, 17.537], [3.649, 0.098, 17.531], [1.194, 4.876, 17.538], [0.031, 1.196, 19.363], [2.549, 3.712, 19.364], [2.548, 1.194, 19.374], [0.032, 3.714, 19.358], [1.434, 2.312, 21.192], [3.914, 2.56, 21.192], [3.667, 0.079, 21.192], [1.185, 4.865, 21.192], [0.032, 1.194, 23.019], [2.55, 3.71, 23.019], [2.548, 1.192, 23.01], [0.033, 3.712, 23.026], [1.452, 2.292, 24.853], [3.905, 2.549, 24.844], [3.65, 0.094, 24.853], [1.196, 4.872, 24.846]]}, "structure_relaxed_in_r2scan": {"lattice_angstrom": [[5.035, 0.0, 0.0], [0.0, 5.035, 0.0], [-2.44, 1.209, 42.322]], "species": ["Ga", "Ni", "Ni", "Ni", "Ni", "Ni", "Ga", "Ga", "F", "F", "F", "F", "C", "C", "C", "C", "C", "C", "C", "C", "C", "C", "C", "C", "C", "C", "C", "C", "C", "C", "C", "C", "C", "C", "C", "C", "C", "C", "C", "C", "C", "C", "C", "C", "C", "C", "C", "C", "C", "C", "C", "C", "C", "C", "C", "C", "C", "C", "C", "C", "C", "C", "C", "C", "C", "C", "C", "C", "C", "C", "C", "C", "C", "C", "C", "C", "C", "C", "C", "C", "C", "C", "C", "C", "C", "C", "C", "C", "C", "C", "C", "C", "C", "C", "C", "C", "C", "C", "C", "C", "F", "F", "F", "F", "Ga", "Ga", "Ni", "Ni", "Ni", "Ni", "Ni", "Ga", "Ga", "Ni", "Ga", "Ni", "Ni", "Ni", "Ni", "Ga", "Ga", "Ni", "Ga", "Ni", "Ni", "Ni", "Ni", "Ga", "Ga", "Ni", "Ga", "Ni"], "cartesian_positions_angstrom": [[2.472, 2.502, -15.421], [2.472, 5.019, -15.399], [4.989, 2.502, -15.397], [4.989, 5.02, -15.302], [3.586, 3.618, -13.63], [1.357, 1.386, -13.63], [1.084, 3.888, -13.484], [3.859, 1.115, -13.484], [3.778, 3.775, -10.094], [3.776, 1.254, -10.081], [1.279, 1.26, -10.082], [1.275, 3.771, -10.094], [4.238, 3.771, -8.824], [4.234, 1.252, -8.812], [0.822, 1.252, -8.814], [0.823, 3.767, -8.823], [3.866, 2.514, -8.012], [1.185, -0.012, -8.013], [3.857, -0.009, -8.017], [1.197, 2.514, -8.014], [2.522, -0.002, -7.202], [2.531, 2.512, -7.198], [0.001, -0.0, -7.03], [5.051, 2.513, -7.03], [2.526, 3.775, -6.278], [2.526, 1.254, -6.274], [5.039, 3.773, -6.18], [5.041, 1.257, -6.174], [1.277, 3.776, -5.345], [1.278, 1.259, -5.337], [3.771, 3.779, -5.337], [3.771, 1.257, -5.336], [1.272, 2.521, -4.45], [1.273, -0.004, -4.451], [3.763, 2.518, -4.449], [3.762, 0.001, -4.446], [2.518, 2.518, -3.561], [2.518, 0.0, -3.561], [0.0, 2.518, -3.561], [0.0, 0.0, -3.561], [2.518, 3.777, -2.67], [2.518, 1.259, -2.67], [0.0, 3.777, -2.67], [0.0, 1.259, -2.67], [3.777, 1.259, -1.78], [3.777, 3.777, -1.78], [1.259, 1.259, -1.78], [1.259, 3.777, -1.78], [3.777, 2.518, -0.89], [3.777, 5.036, -0.89], [1.259, 2.518, -0.89], [1.259, 5.036, -0.89], [0.0, 0.0, 0.0], [0.0, 2.518, 0.0], [2.518, 0.0, 0.0], [2.518, 2.518, 0.0], [0.0, 1.259, 0.89], [0.0, 3.777, 0.89], [2.518, 1.259, 0.89], [2.518, 3.777, 0.89], [1.259, 3.777, 1.78], [1.259, 1.259, 1.78], [3.777, 3.777, 1.78], [3.777, 1.259, 1.78], [1.259, 0.0, 2.67], [1.259, 2.518, 2.67], [3.777, 0.0, 2.67], [3.777, 2.518, 2.67], [2.518, 2.518, 3.561], [2.518, 0.0, 3.561], [5.036, 2.518, 3.561], [5.036, 0.0, 3.561], [5.033, 1.258, 4.444], [0.004, 3.777, 4.444], [2.518, 3.776, 4.453], [2.515, 1.26, 4.453], [3.793, 3.776, 5.335], [1.242, 1.258, 5.337], [3.788, 1.259, 5.336], [1.248, 3.777, 5.339], [1.247, 2.517, 6.224], [1.246, 0.0, 6.224], [3.79, 5.035, 6.223], [3.787, 2.518, 6.22], [2.518, 2.515, 7.062], [2.518, 5.035, 7.063], [-0.003, 2.516, 7.158], [0.001, 5.032, 7.162], [2.519, 1.258, 7.915], [2.516, 3.774, 7.91], [-0.001, 1.257, 8.086], [-0.002, 3.772, 8.087], [3.695, 3.771, 8.896], [3.7, 1.254, 8.899], [1.336, 1.251, 8.897], [1.336, 3.773, 8.897], [3.33, 5.03, 9.7], [1.704, 2.511, 9.697], [3.323, 2.513, 9.7], [1.711, 5.03, 9.703], [3.791, 5.035, 10.968], [1.244, 2.51, 10.964], [3.771, 2.514, 10.972], [1.264, 5.035, 10.977], [1.417, 2.325, 14.09], [3.681, 0.059, 14.09], [1.148, 4.829, 14.225], [3.95, 2.59, 14.225], [2.549, 1.192, 15.893], [2.549, 3.71, 15.982], [0.032, 1.192, 15.984], [0.032, 3.71, 16.008], [1.455, 2.288, 17.78], [3.909, 2.553, 17.802], [3.644, 0.098, 17.78], [1.189, 4.868, 17.802], [0.032, 1.193, 19.614], [2.549, 3.711, 19.615], [2.549, 1.193, 19.627], [0.032, 3.711, 19.616], [1.436, 2.306, 21.445], [3.913, 2.556, 21.444], [3.662, 0.08, 21.445], [1.186, 4.865, 21.444], [0.032, 1.193, 23.276], [2.549, 3.711, 23.276], [2.549, 1.193, 23.265], [0.032, 3.711, 23.276], [1.458, 2.285, 25.121], [3.913, 2.557, 25.094], [3.641, 0.101, 25.121], [1.186, 4.865, 25.094]]}}], "notes_on_the_results": {"notes": ["the search could add or remove atoms at the chemical potentials given, as if from a reservoir, and the interface energy includes what that gained; had the two crystals been their only source, with pure elements left over, the same cells would give −2.41 J/m², or less if those elements reacted in turn"]}, "run_times": ["structure search with the learned potential PET-MAD, 2 runs (132 to 186 atoms): 1,349 to 1,431 s each on 16 vCPUs (AMD EPYC).", "r²SCAN relaxation in our DFT code, 2 runs (132 to 186 atoms): 634 to 838 s each on 16 vCPUs (AMD EPYC).", "r²SCAN single point in our DFT code, 2 runs (132 to 186 atoms): 660 to 699 s each on 16 vCPUs (AMD EPYC)."]}